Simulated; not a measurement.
{"formula": "Na6VBr6Cl2", "space_group": "Fm-3m", "property": "magnetic ground state among collinear orders", "method": {"name": "r²SCAN+U+rVV10 (U = 1 eV on V)", "program": "dft", "known_error": "On oxides and halides with a U in our tests, it told rightly whether a magnet has a net moment or is an antiferromagnet in 158 of 184, missed measured ordered moments by 0.3 μB on average, and gave an order to 10 of 11 that really have none. Its competing phases and elements may have used any of our builds. Put on one zero, their energies agreed within 0.13 meV per atom in nine of ten, but about one magnetic run in fifty ended in another state."}, "notes": ["The moments are spins alone, and a site's is that within a sphere whose radius is about 0.4 of its atom's shortest bond.", "In our tests on five chlorides and bromides, the gap in r²SCAN with a U was up to 1.5 eV too narrow."], "caution": "Some of these results are doubtful; see the notes after them.", "structure": {"cell": {"a": 11.509}, "sites": [["Na", "24d", 0, 0.25, 0.25], ["V", "4a", 0, 0, 0], ["Br", "24e", 0.233, 0, 0], ["Cl", "8c", 0.25, 0.25, 0.25]], "relaxed_in": "r²SCAN+U+rVV10 (U = 1 eV on V)", "starting_structure": "a calculated one, made by putting other elements into a structure from the Materials Project or the Crystallography Open Database and relaxing it with the learned potential PET-OMat"}, "values": {"magnetic_order": "antiferromagnetic", "kind_of_order_is_decided_in_this_method": false, "net_moment_μB_per_formula_unit": 0.0, "site_moments_μB": {"V": [2.61, -2.61]}, "list_of_orders": [{"order": "the ground state's order (spins opposed in 2/3 of the V–V pairs at 8.14 Å)", "energy_meV_per_magnetic_atom": -0.3}, {"order": "spins opposed in half of the V–V pairs at 8.14 Å", "energy_meV_per_magnetic_atom": -0.3}, {"order": "parallel spins", "energy_meV_per_magnetic_atom": 0}, {"order": "no moments", "energy_meV_per_magnetic_atom": 3570}]}, "ground_state": {"method": "r²SCAN+U+rVV10", "program": "dft", "energy_above_hull_meV_per_atom": 18}, "notes_on_the_results": {"notes": ["By their coarse meshes of k-points, the list's energies can be several meV off.", "The magnetic order is undecided, since the lowest states are too close to rank with confidence. One of them has a net moment of 3.0 μB per formula unit, and the values are for another. Spins are opposed in 2/3 of the V–V pairs at 8.14 Å and in none at 11.51 Å. The spins form alternating (100) layers, 5.8 Å apart. With its spins parallel, the net moment is 3.00 μB per formula unit, which counts the spin outside the spheres too. The spins lie 8.1 Å or more apart and hardly couple, so they would be paramagnetic at all but the lowest temperatures.", "This is the lowest state found from four collinear starts. The list's distances and energies, per V, are from rougher runs with fewer k-points, on the structure relaxed from parallel spins. With the full k-points, and relaxed only where that promised a gain, this state lies 0.3 meV per V below parallel spins. Relaxing this order promised next to no gain, so its structure is the one to which the parallel start relaxed. The gap depends on the order: in r²SCAN+U+rVV10 and on the same k-points, another state, with a net moment of 3.0 μB per formula unit, has a gap that is 0.08 eV narrower. In the rougher runs, an opposed order at −0.3 meV per V has a gap in r²SCAN+U+rVV10 that is 0.16 eV wider than parallel spins'. In the list, the state at +3570 is a metal."]}}